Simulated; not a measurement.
{"formula": "Rh5Zn2Al", "space_group": "I4/mmm", "property": "relaxed structure and formation energy", "method": {"name": "r²SCAN", "program": "dft", "known_error": "On alloys and other crystals with few anions or none in our tests, it missed measured formation enthalpies by 0.05 eV per atom and volumes by 1.5% on average. Its competing phases and elements may have used any of our builds. Put on one zero, their energies agreed within 0.13 meV per atom in nine of ten, but about one magnetic run in fifty ended in another state."}, "notes": ["A learned potential took the relaxation's first steps, and DFT finished it. No distortion of lower symmetry was looked for, except any that an order of spins or orbitals brings, so the crystal may be unstable against one.", "The hull is built from a list of measured and predicted phases of these elements, in the same method. Most of those were relaxed by a learned potential and then loosely by DFT, which in a few left the potential's cell as it was.", "In our tests the cohesive energies of 22 transition metals missed by 0.4 eV per atom on average, and a compound carries its elements' errors in proportion.", "The states at the Fermi level are averaged over about 0.1 eV.", "A label such as Rh1 counts that element's sites, in the structure's order.", "The formation energy is relative to fcc Rh, hcp Zn and fcc Al.", "Our list of phases has no other structure of this formula, so none was compared."], "values": {"formation_energy_eV_per_atom": -0.441, "energy_above_hull_meV_per_atom": 103, "cohesive_energy_eV_per_atom": 4.66, "band_gap_eV": 0.0, "states_at_fermi_level_per_eV_per_atom": 0.66, "unenhanced_sommerfeld_coefficient_mJ_per_K2_per_mol_of_atoms": 1.55, "density_g_per_cm3": 10.31, "volume_Å3_per_atom": 13.53, "magnetic_order": "none", "dimensions_of_bonding": 3, "is_polar": false, "nearest_neighbours_Å": {"Rh–Zn": 2.62, "Rh–Al": 2.64, "Rh–Rh": 2.64}, "neighbours": {"Rh1": "8 Rh at 2.64 Å and 4 Al at 2.79 Å [cuboctahedron]", "Rh2": "4 Zn (2 at 2.62 and 2 at 2.63 Å), 6 Rh (2 at 2.64 and 4 at 2.79 Å) and 2 Al at 2.64 Å [cuboctahedron]", "Zn": "8 Rh (4 at 2.62 and 4 at 2.63 Å) and 4 Zn at 2.79 Å [cuboctahedron]", "Al": "12 Rh (8 at 2.64 and 4 at 2.79 Å) [cuboctahedron]"}, "shortest_distances_of_other_pairs_Å": {"Zn–Al": 3.47, "Al–Al": 3.94}, "lowest_mixture_of_other_formulas": [{"formula": "Rh3Zn2Al", "space_group": "Cmmm", "share_of_atoms": 0.75, "formation_energy_eV_per_atom": -0.726, "structure_is_from": "Alexandria"}, {"formula": "Rh", "share_of_atoms": 0.25}], "energy_above_that_mixture_meV_per_atom": 103}, "structure": {"cell": {"a": 3.942, "c": 13.938}, "sites": [["Rh", "2a", 0, 0, 0], ["Rh", "8g", 0, 0.5, 0.1259], ["Zn", "4e", 0, 0, 0.2508], ["Al", "2b", 0, 0, 0.5]], "relaxed_in": "r²SCAN", "before_relaxation": {"source": "a calculated one from the Alexandria database", "space_group": "I4/mmm", "cell": {"a": 3.938, "c": 14.436}, "sites": [["Rh", "2a", 0, 0, 0], ["Rh", "8g", 0, 0.5, 0.125], ["Zn", "4e", 0, 0, 0.251], ["Al", "2b", 0, 0, 0.5]]}}, "notes_on_the_results": {"notes": ["No lower state came from starting with parallel spins."]}, "run_times": {"relaxation_and_ground_state": ["The learned potential PET-MAD, first guess at the structure, which DFT may not use (8 atoms): 10 s on 4 vCPUs (Intel Xeon).", "r²SCAN single point, 5 runs (8 atoms): from 8 s (100 k-points, spin-polarised) to 19 s (800 k-points) on 4 vCPUs, summing to 74 s.", "r²SCAN relaxation (8 atoms, 400 k-points, 7 steps): 24 s on 4 vCPUs (Intel Xeon).", "r²SCAN relaxation (8 atoms, 800 k-points, 5 steps): 16 s on 16 vCPUs (Intel Xeon).", "r²SCAN single point with band energies (8 atoms, 400 k-points, bands at 184 k-points): 28 s on 4 vCPUs (Intel Xeon).", "Together these used 13 vCPU-minutes."]}}